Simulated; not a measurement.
{"formula": "Pb2MnPuO6", "space_group": "C2/m", "property": "magnetic ground state among collinear orders", "method": {"name": "r²SCAN+U (U = 1.7 eV on Mn)", "program": "dft", "known_error": "On oxides and halides with a U in our tests, it told rightly whether a magnet has a net moment or is an antiferromagnet in 158 of 184, missed measured ordered moments by 0.3 μB on average, and gave an order to 10 of 11 that really have none."}, "notes": ["The moments are spins alone, and a site's is that within a sphere whose radius is about 0.4 of its atom's shortest bond.", "A label such as O1 counts that element's sites, in the structure's order.", "The values with spin–orbit coupling rest on a further run, with no atom moved and the spins started along c. All the others leave it out. A small change in an actinide's spin doesn't show that the coupling matters little.", "A partly filled 5f shell has several states in r²SCAN, and a calculation can end in one that is up to 0.1 eV per atom above the lowest, with another gap and another ranking of the magnetic orders.", "The moments on plutonium are the spins alone, without the orbital moment, which opposes the spin and is usually as large or larger. The real moments on plutonium, and their order, may be quite different, or they may vanish.", "r²SCAN puts the filled 5f levels of plutonium too high and the empty ones too low, so the real gap may be much wider than r²SCAN's, as it was by 1.5 to 2 eV in our tests of three dioxides."], "caution": "Some of these results are doubtful; see the notes after them.", "structure": {"cell": {"a": 9.909, "b": 5.718, "c": 6.038, "beta": 123.43}, "sites": [["Pb", "4i", 0.262, 0, 0.8064], ["Mn", "2a", 0, 0, 0], ["Pu", "2d", 0, 0.5, 0.5], ["O", "4i", 0.2724, 0, 0.3422], ["O", "8j", 0.0552, 0.2368, 0.8324]], "relaxed_in": "r²SCAN+U (U = 1.7 eV on Mn)", "starting_structure": "a calculated one from the Alexandria database"}, "values": {"magnetic_order": "antiferromagnetic", "kind_of_order_is_decided_in_this_method": true, "net_moment_μB_per_formula_unit": 0.0, "site_moments_μB": {"Mn": [3.35, -3.35], "Pu": [2.65, -2.65], "O1": [0.13, -0.13]}, "with_spin_orbit": {"sizes_of_spin_moments_μB": {"Mn": 3.35, "Pu": 2.48}}, "without_it_on_the_same_k_points": {"sizes_of_spin_moments_μB": {"Mn": 3.35, "Pu": 2.65}}, "list_of_orders": [{"order": "the ground state's order (spins opposed in 1/3 of the Mn–Pu pairs at 4.15 Å, all of the Mn–Mn pairs at 5.99 Å and half at 6.01 Å)", "energy_meV_per_magnetic_atom": -10.1}, {"order": "spins opposed in 2/3 of the Mn–Pu pairs at 4.15 Å, none of the Mn–Mn pairs at 5.99 Å and all at 6.01 Å", "energy_meV_per_magnetic_atom": -5.9}, {"order": "parallel spins", "energy_meV_per_magnetic_atom": 0}, {"order": "Mn opposed to Pu (spins opposed in all of the Mn–Pu pairs at 4.15 Å, none of the Mn–Mn pairs at 5.99 Å and none at 6.01 Å)", "energy_meV_per_magnetic_atom": 59}]}, "ground_state": {"method": "r²SCAN+U", "program": "dft", "energy_above_hull_meV_per_atom": 95}, "notes_on_the_results": {"notes": ["By their coarse meshes of k-points, the list's energies can be several meV off.", "Spins are opposed in 1/3 of the Mn–Pu pairs at 4.15 Å and in 2/3 of the Mn–Mn pairs at 5.72 Å. The spins form alternating (1 1 −1) layers, 4.1 Å apart. The pairs that O bridges at over 140° are Mn–O–Pu at 4.15 Å (155 to 157°), 1/3 opposed.", "This is the lowest state found from ten collinear starts. The list's distances and energies, per Mn or Pu atom, are from rougher runs with fewer k-points, on the structure relaxed from parallel spins. With the two compared states relaxed and with the full k-points, this state lies 14.0 meV per Mn or Pu atom below parallel spins. The list leaves out further states, from +5.8 up.", "The electrons with a U may settle in several states, and this is the lowest that a search found in this cell."]}}